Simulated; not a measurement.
{"formula": "Zr4InGa", "space_group": "P4/mcc", "property": "electric field gradients and quadrupole couplings", "method": {"name": "r²SCAN", "program": "dft", "known_error": "In our tests on 74 crystals, 83 quadrupole couplings of various elements lay typically 10% from the measured ones, and within 25% four times in five, though small ones can be far off."}, "notes": ["The gradients are for atoms at rest. Vzz is the tensor's principal value of largest size. A coupling is the size of eQVzz/h, for the isotope's tabulated quadrupole moment Q (Stone, IAEA, INDC(NDS)-0833, 2021).", "Spin–orbit coupling is left out, which can move the gradients at and beside In. In our tests it moved some heavy elements' by next to nothing, and Bi's in Bi₂Se₃ by over half."], "caution": "Some of these results are doubtful; see the notes after them.", "values": {"sites": {"Zr": {"Vzz_1e21_V_per_m2": 7.89, "asymmetry": 0.29, "isotope": "91Zr", "quadrupole_coupling_size_MHz": 33.6, "highest_NQR_line_MHz": 9.91}, "In": {"Vzz_1e21_V_per_m2": 10.6, "asymmetry": 0.0, "isotope": "115In", "quadrupole_coupling_size_MHz": 198, "highest_NQR_line_MHz": 33.0}, "Ga": {"Vzz_1e21_V_per_m2": 7.8, "asymmetry": 0.0, "Vzz_axis": "along c (towards a neighbouring Ga)", "isotope": "69Ga", "quadrupole_coupling_size_MHz": 32.2, "highest_NQR_line_MHz": 16.1}}}, "structure": {"cell": {"a": 6.837, "c": 5.566}, "sites": [["Zr", "8m", 0.1602, 0.358, 0], ["In", "2a", 0, 0, 0.25], ["Ga", "2c", 0.5, 0.5, 0.25]], "relaxed_in": "r²SCAN", "starting_structure": "a calculated one from the Alexandria database"}, "ground_state": {"method": "r²SCAN", "program": "dft", "energy_above_hull_meV_per_atom": 63, "magnetic_order": "none"}, "notes_on_the_results": {"notes": ["By Löwdin's projections, Ga's p orbital along the axis of Vzz holds 0.72 electrons, and the two across it 0.97 each on average. These counts move charge from anions to cations, so they compare only between sites with like neighbours, and to about 0.03 electron. In our tests such counts followed large changes of a gradient, but not always those of about 10%.", "At Zr and In, a coarser mesh of k-points may change the gradient by up to a quarter, or by 0.04 × 10²¹ V/m² where it is small."]}, "run_times": {"this_property": ["r²SCAN single point with electric field gradients (12 atoms, 700 k-points): 8 s on 16 vCPUs (AMD EPYC).", "r²SCAN single point with electric field gradients (12 atoms, 350 k-points): 20 s on 4 vCPUs (AMD EPYC).", "r²SCAN single point (12 atoms, 350 k-points): 29 s on 4 vCPUs (AMD EPYC).", "Together these used 5.4 vCPU-minutes."]}}